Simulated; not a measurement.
{"formula": "V2Ir2GeSi", "space_group": "Pm", "property": "effective masses", "method": {"name": "r²SCAN without spin–orbit coupling or phonons, as the bare bands' conductivity masses, averaged over each edge's carriers at 300 K", "program": "The DFT code and BoltzTraP2 26.3.1"}, "notes": ["A carrier's mass is the harmonic mean over directions.", "The distance to the next band is the least at one k-point, among the states within 0.1 eV of the edge.", "Spin–orbit coupling on its heavy atoms can change the masses markedly.", "Coordinates of k are in the reciprocal axes of the conventional cell.", "The remaining notes are on the crystal's structure and ground state.", "In an intermetallic compound, boride, carbide or silicide of a transition metal, the gap in r²SCAN can be too wide as well as too narrow."], "caution": "Some of these results are doubtful; see the notes after them.", "structure": {"cell": {"a": 9.967, "b": 4.066, "c": 9.972, "beta": 109.44}, "sites": [["V", "1a", 0, 0, 0], ["V", "1a", 0.2478, 0, 0.7504], ["V", "1a", 0.4976, 0, 0.4963], ["V", "1a", 0.7503, 0, 0.2491], ["V", "1b", 0.124, 0.5, 0.3727], ["V", "1b", 0.3738, 0.5, 0.1236], ["V", "1b", 0.6251, 0.5, 0.875], ["V", "1b", 0.8726, 0.5, 0.6241], ["Ir", "1a", 0.0011, 0, 0.2465], ["Ir", "1a", 0.246, 0, 0.9994], ["Ir", "1a", 0.499, 0, 0.7491], ["Ir", "1a", 0.7437, 0, 0.4947], ["Ir", "1b", 0.1223, 0.5, 0.6287], ["Ir", "1b", 0.3727, 0.5, 0.3681], ["Ir", "1b", 0.6294, 0.5, 0.1278], ["Ir", "1b", 0.8776, 0.5, 0.8779], ["Ge", "1a", 0.4995, 0, 0.0001], ["Ge", "1a", 0.7495, 0, 0.749], ["Ge", "1a", 0.9978, 0, 0.4983], ["Ge", "1b", 0.3723, 0.5, 0.622], ["Si", "1a", 0.249, 0, 0.2478], ["Si", "1b", 0.1239, 0.5, 0.8756], ["Si", "1b", 0.6232, 0.5, 0.3726], ["Si", "1b", 0.8759, 0.5, 0.1248]], "relaxed_in": "r²SCAN", "starting_structure": "a calculated one from the Open Quantum Materials Database"}, "values": {"electron_mass_mₑ": 0.47, "electron_masses_by_direction_mₑ": {"along [101]": 0.45, "along [10−1]": 0.48, "along b": 0.48}, "electron_density_of_states_mass_mₑ": 0.79, "effective_density_of_conduction_states_at_300_K_per_cm3": 1.8e+19, "conduction_bottom_at": "zone-boundary point k = (0, 0.5, 0)", "distance_to_the_next_conduction_band_eV": 0.01, "hole_mass_mₑ": 0.96, "hole_masses_by_direction_mₑ": {"at 2° from [101]": 0.93, "across that direction": 0.98}, "hole_density_of_states_mass_mₑ": 2.0, "effective_density_of_valence_states_at_300_K_per_cm3": 7.1e+19, "valence_top_at": "zone-boundary point k = (0.5, 0.5, −0.5)", "distance_to_the_next_valence_band_eV": 0.0}, "ground_state": {"method": "r²SCAN", "program": "dft", "energy_above_hull_meV_per_atom": 30, "magnetic_order": "none"}, "notes_on_the_results": {"notes": ["The gap of these bands, 0.47 eV, is well under HSE06's with spin–orbit coupling, 1.11, so their edges may be other states than the real ones, or have other shapes."], "on_the_method": {"known_error": "These bands' gap is far from HSE06's, which our tests don't cover, and a light band's mass can then be off by a factor of two or more."}}, "run_times": {"this_property": ["r²SCAN single point with band energies, 6 runs (24 atoms, 72 k-points): from 32 s (bands at 46 k-points) to 2.2 min (bands at 320 k-points) on 16 vCPUs (AMD EPYC), summing to 9.6 min.", "BoltzTraP2, band interpolation and Boltzmann transport (24 atoms, 13 bands, 770 irreducible k-points): 31 s on 4 vCPUs (AMD EPYC).", "Together these used 2.6 vCPU-hours."]}}